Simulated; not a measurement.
{"property": "core-level binding energies and their shifts (XPS)", "surface": "bare Rh(111)", "species": "RuCp2 (bis(cyclopentadienyl)ruthenium), after a reaction on the surface. It is split into C5H5Ru (bonded to the surface's Rh) and C5H5 (bonded to the surface's Rh). Within the adsorbate 5 Ru–C bonds opened.", "structure_from": "r²SCAN+rVV10 in our DFT code relaxed it, after a search with a learned potential. That search was for the whole adsorbate and met this product on the way, so other products may lie lower, and the barrier to it wasn't calculated. In that functional it lies at -3.13 eV from the clean slab and the free adsorbate.", "series": ["Core levels of the products of the adsorption of compounds of Ru on bare Rh(111), changing the ligands", "Core levels of the products of the adsorption of the compounds MCp2 on bare Rh(111), changing the central atom M", "Core levels of the products of the adsorption of RuCp2 on the close-packed faces of bare metals, changing the metal"], "slab": "The slab was cut from the bulk crystal, with 4 atomic layers. The lowest 2 are held at the bulk's places. Here its cell has 64 Rh, Ru, 10 C and 10 H in all, on 0.99 nm², which makes 1.01 of the added species per nm².", "definition": "A binding energy is the energy that takes one electron out of that atom's core shell, with the other electrons relaxed and the nuclei held, as in the main line of an X-ray photoelectron spectrum (XPS). It counts from the Fermi level. For a shift from a gas, the clean face's work function is added. A shift is this line less the other, so that a positive one is a higher binding energy. Its initial-state part is the change in the depth of the shell's Kohn–Sham level without a hole, and its final-state part is the rest, which is negative where the hole is better screened. Satellites, multiplets and vibrations are left out.", "method": "Plane-wave PAW DFT in VASP 6.6.1, in r²SCAN, RPBE and PBEsol, all on that one structure, with a cutoff of 450 eV, real-space projectors, Gaussian smearing of 0.15 eV, a Γ-centred 3×3 mesh, and the Coulomb kernel cut off across the vacuum. The PAW files are Rh, Ru, C and H. Each energy is the difference of two self-consistent total energies, with and without the hole (ΔSCF). The hole is spherical and has no spin, and the rest of the core is frozen. The runs have no spin. The electron goes to the Fermi level. Our own classical correction, for a charge and its mirror image with the calculated dipole, takes out the repulsion of the hole's periodic images. Charges are Bader's, from critic2, and count the hole's own. They're only a rough guide to a shift, since a hole makes its atom's basin swell, and the border between two atoms of one element moves easily. So a species' gain of Bader electrons overstates what the hole draws from the slab, most of all where its atom is bonded to the surface. A bond here is a distance within about 0.4 Å of the sum of two covalent radii.", "scale": "The calculation gives only differences, so each functional is made to match one measured line of each element, which no shift depends on: Ru 3d5/2 at 280 eV from the Fermi level in ruthenium (as given by the X-Ray Data Booklet); C 1s at 290.84 eV in CH4 gas (as given by Wang and Chong, 2025); Rh 3d5/2 at 307.2 eV from the Fermi level in rhodium (as given by the X-Ray Data Booklet).", "known_errors": "Our lab check was on faces of metals, clean and with atoms or small molecules. r²SCAN missed 19 measured shifts of the substrate's own top atoms by 0.07 eV on average, or 20% of their mean size (RPBE by 0.06 eV and PBEsol by 0.06 eV), and by 0.1 at most, and had the right sign in 15 of the 15 of 0.2 eV or more. It missed 34 binding energies by 0.20 eV on average, or 0.05% (RPBE by 0.26 eV and PBEsol by 0.27 eV), and by 0.7 at most. In a change of those from one species or surface to another it missed by 0.29 eV, or 23% of the changes' mean size. That met our own marks. It had no case like this one, with such a species on this sort of substrate, so these values' errors may be larger. A transition metal's own line in a compound is less sure: r²SCAN missed 6 measured shifts of Ti, Cr, Fe and Co between gases by 0.45 eV on average, or 18% (HSE06 by 0.30 eV). The scale of Ru is set in a metallic crystal, and carries over to other materials less well. On such scales r²SCAN's binding energies of gases were off from measurements by -0.1 to +0.1 eV for Sn, -1.2 to -0.3 eV for Ti, -1.1 to -0.3 eV for Cr, +0.3 to +0.4 eV for Fe and +0.2 to +0.9 eV for Co (at most 0.3%), and no other element was tested. A distance between such a line and another element's has that error too, and shifts between like compounds should be surer. On the molecules by which we chose the PAW files, r²SCAN's shifts differed on average from those of all-electron PySCF, whose whole core relaxes, by 0.34 eV for Ru (5%; 3 molecules; 0.07 eV in the final-state part alone) and 0.05 eV for C (1%; 10 molecules; 0.03 eV in the final-state part alone). No all-electron calculation has tested the frozen core of Rh. In tests on Al, Cu or Ru, a line moved by 0.02 eV on average and 0.07 at most with the holes twice as far apart, at the same coverage (6 holes, in PBEsol); by 0.01 eV on average and 0.02 at most with a finer k-mesh (6 holes, in PBEsol); by 0.04 eV on average and 0.14 at most with a cutoff of 600 eV and exact projectors (6 holes, in r²SCAN). At the top of a tall species the holes' distance moved one by 0.11 eV. No thicker slab of a metal was tested. No shift of a surface species from a free molecule was checked against measurements, and such a one also has the error of the face's vacuum level. The lines are for this coverage, and include the field of the species in the other cells. In three PBEsol tests outside metals, a quarter of the coverage moved a line by 0.14 to 0.37 eV, or 14 to 27% of the species' change to the vacuum level. A line also depends on its structure: bonds 0.02 Å shorter moved one molecule's Hf 4f by 0.22 eV.", "substrate": {"about": "Its own lines are of a hole in a supercell of 64 atoms of the bulk crystal, at the slab's calculated lattice. The scales' crystals have lattices of their own, so even a pure metal's line can differ a little from the one that sets its scale.", "binding_energy_eV": {"Rh 3d5/2": {"r²SCAN": 307.22, "RPBE": 307.22, "PBEsol": 307.22}}, "clean_face's_work_function_eV": {"r²SCAN": 5.14, "RPBE": 4.97, "PBEsol": 5.29}, "work_function_with_the_species_in_r²SCAN_eV": 3.88}, "lines": [{"line": "Ru 3d5/2", "atom": "Ru1", "which_is": "Ru in C5H5Ru, bonded to 5 C, and to 3 Rh of the surface", "atoms_like_it_with_itself": 1, "bond_lengths_ang": {"C": [2.23, 2.23, 2.24, 2.24, 2.24], "surface Rh": [2.43, 2.43, 2.45]}, "height_over_the_clean_face's_outermost_heavy_atom_ang": 1.8, "binding_energy_eV": {"r²SCAN": 279.69, "RPBE": 279.69, "PBEsol": 279.7}, "shifts": [{"from": "free RuCp2's Ru bonded to 10 C", "eV": {"r²SCAN": -0.94, "RPBE": -1.0, "PBEsol": -0.73}, "initial-state_part_in_r²SCAN_eV": 2.3, "final-state_part_in_r²SCAN_eV": -3.24}], "in_r²SCAN": {"bader_charge_without_and_with_the_hole_e": [0.37, 0.06], "species'_gain_of_bader_electrons_with_the_hole": 1.18, "correction_for_the_hole's_images_already_included_eV": 0.0}}, {"line": "C 1s", "atom": "C2", "which_is": "C in C5H5, bonded to H and 2 C, and to Rh of the surface", "atoms_like_it_with_itself": 5, "bond_lengths_ang": {"H": [1.08], "C": [1.43, 1.47], "surface Rh": [2.16]}, "height_over_the_clean_face's_outermost_heavy_atom_ang": 2.2, "binding_energy_eV": {"r²SCAN": 284.18, "RPBE": 284.2, "PBEsol": 284.28}, "shifts": [{"from": "free RuCp2's C bonded to H, 2 C and Ru", "eV": {"r²SCAN": -0.77, "RPBE": -0.85, "PBEsol": -0.65}, "initial-state_part_in_r²SCAN_eV": 1.71, "final-state_part_in_r²SCAN_eV": -2.48}], "in_r²SCAN": {"bader_charge_without_and_with_the_hole_e": [-0.1, -1.17], "species'_gain_of_bader_electrons_with_the_hole": 0.87, "range_of_the_like_atoms'_initial-state_shifts_from_this_one_eV": [-0.26, 0.07], "correction_for_the_hole's_images_already_included_eV": 0.0}}, {"line": "C 1s", "atom": "C3", "which_is": "C in C5H5Ru, bonded to H, 2 C and Ru", "atoms_like_it_with_itself": 5, "bond_lengths_ang": {"H": [1.08], "C": [1.43, 1.43], "Ru": [2.24]}, "height_over_the_clean_face's_outermost_heavy_atom_ang": 3.8, "binding_energy_eV": {"r²SCAN": 284.5, "RPBE": 284.49, "PBEsol": 284.56}, "shifts": [{"from": "free RuCp2's C bonded to H, 2 C and Ru", "eV": {"r²SCAN": -0.45, "RPBE": -0.56, "PBEsol": -0.37}, "initial-state_part_in_r²SCAN_eV": 1.78, "final-state_part_in_r²SCAN_eV": -2.23}], "in_r²SCAN": {"bader_charge_without_and_with_the_hole_e": [-0.13, -1.24], "species'_gain_of_bader_electrons_with_the_hole": 0.87, "correction_for_the_hole's_images_already_included_eV": -0.03}}, {"line": "Rh 3d5/2", "atom": "Rh4", "which_is": "surface Rh bonded to 9 Rh, and to 2 C of the species", "atoms_like_it_with_itself": 2, "bond_lengths_ang": {"Rh": "2.61 to 2.79", "species C": [2.17, 2.19]}, "height_over_the_clean_face's_outermost_heavy_atom_ang": 0.2, "binding_energy_eV": {"r²SCAN": 307.22, "RPBE": 307.2, "PBEsol": 307.17}, "shifts": [{"from": "the substrate's own line", "eV": {"r²SCAN": 0.0, "RPBE": -0.02, "PBEsol": -0.04}, "initial-state_part_in_r²SCAN_eV": -0.25, "final-state_part_in_r²SCAN_eV": 0.25}], "in_r²SCAN": {"bader_charge_without_and_with_the_hole_e": [0.06, -0.06], "correction_for_the_hole's_images_already_included_eV": 0.0}}, {"line": "Rh 3d5/2", "atom": "Rh5", "which_is": "surface Rh bonded to 9 Rh, and to Ru of the species", "atoms_like_it_with_itself": 3, "bond_lengths_ang": {"Rh": "2.58 to 2.91", "species Ru": [2.43]}, "height_over_the_clean_face's_outermost_heavy_atom_ang": 0.0, "binding_energy_eV": {"r²SCAN": 307.05, "RPBE": 307.04, "PBEsol": 307.04}, "shifts": [{"from": "the substrate's own line", "eV": {"r²SCAN": -0.17, "RPBE": -0.18, "PBEsol": -0.17}, "initial-state_part_in_r²SCAN_eV": -0.22, "final-state_part_in_r²SCAN_eV": 0.05}], "in_r²SCAN": {"bader_charge_without_and_with_the_hole_e": [-0.09, -0.21], "range_of_the_like_atoms'_initial-state_shifts_from_this_one_eV": [-0.05, 0.03], "correction_for_the_hole's_images_already_included_eV": 0.0}}, {"line": "Rh 3d5/2", "atom": "Rh6", "which_is": "surface Rh bonded to 9 Rh, and to C of the species", "atoms_like_it_with_itself": 1, "bond_lengths_ang": {"Rh": "2.58 to 2.74", "species C": [2.11]}, "height_over_the_clean_face's_outermost_heavy_atom_ang": 0.1, "binding_energy_eV": {"r²SCAN": 307.06, "RPBE": 307.04, "PBEsol": 307.03}, "shifts": [{"from": "the substrate's own line", "eV": {"r²SCAN": -0.16, "RPBE": -0.18, "PBEsol": -0.19}, "initial-state_part_in_r²SCAN_eV": -0.37, "final-state_part_in_r²SCAN_eV": 0.21}], "in_r²SCAN": {"bader_charge_without_and_with_the_hole_e": [0.07, -0.07], "correction_for_the_hole's_images_already_included_eV": 0.0}}], "agreement_of_the_functionals": {"shifts_whose_sign_they_agree_on": 5, "shifts_whose_sign_they_disagree_on": 0, "other_shifts_within_0.1_eV_of_zero_in_one_or_more": 1, "their_mean_span": "0.12 eV, or 30% of the shifts' mean size"}, "clean_face's_top_atoms'_binding_energies_in_r²SCAN_eV": ["Rh bonded to 9 Rh, 0.0 Å deep: 306.79", "Rh bonded to 12 Rh, 2.2 Å deep: 307.41"], "structure": {"about": "In Å, with z along the outward normal. The atoms with lines are numbered, and the rest of the species and the slab's nearest atoms follow.", "cell_ang": [[10.714, 0.0, 0.0], [-5.357, 9.279, 0.0], [0.0, 0.0, 21.0]], "atoms": ["Ru1 0.00 0.00 0.00", "C2 -4.85 -2.66 0.40", "C3 -1.09 0.05 1.96", "Rh4 -2.72 -3.11 -1.62", "Rh5 -0.08 1.65 -1.78", "Rh6 -4.07 -5.44 -1.74", "C -5.27 -4.02 0.36", "C -3.38 -2.64 0.40", "C -2.92 -4.00 0.37", "C -4.09 -4.89 0.30", "H -6.24 -4.37 0.70", "H -5.44 -1.84 0.79", "H -2.80 -1.81 0.77", "H -1.96 -4.33 0.73", "H -4.08 -5.85 0.81", "C 1.13 0.67 1.81", "C 1.07 -0.76 1.81", "C -0.30 -1.14 1.91", "C -0.20 1.17 1.89", "H 2.03 1.26 1.72", "H 1.91 -1.43 1.72", "H -0.67 -2.15 1.92", "H -2.16 0.11 2.01", "H -0.49 2.21 1.90", "Rh -5.45 -3.10 -1.63", "Rh 1.39 -0.86 -1.79", "Rh -1.48 -0.82 -1.78", "Rh -1.45 3.84 -1.81", "Rh -1.40 2.29 -3.96", "Rh 1.28 2.29 -3.94", "Rh -2.74 -7.76 -1.80", "Rh -0.05 -3.12 -1.79", "Rh -2.75 -4.65 -3.95", "Rh -2.77 1.54 -1.80", "Rh -5.41 -4.66 -3.95", "Rh -1.37 -5.46 -1.81", "Rh -4.09 -0.75 -1.82", "Rh -0.07 -0.02 -3.96", "Rh -1.41 -2.35 -3.92", "Rh -4.08 -2.36 -3.94", "Rh 3.96 -0.77 -1.81", "Rh 2.60 -3.13 -1.81"]}, "run_times": ["the ground state of a slab in VASP, in PBEsol and then RPBE and then r²SCAN (85 atoms): 2,398 s on 16 vCPUs (AMD EPYC).", "a core hole of a slab in VASP, in PBEsol and then RPBE and then r²SCAN, 6 runs (85 atoms): 1,665 to 3,939 s each on 16 vCPUs (AMD EPYC, Intel Xeon)."]}